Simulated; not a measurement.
{"formula": "CaPdAgAu", "space_group": "I-4m2", "property": "plasma frequency and Fermi velocity", "method": {"name": "r²SCAN", "program": "The DFT code and BoltzTraP2 26.3.1", "known_error": "In our tests on 28 metals, its plasma frequencies missed the measured ones by 13% in the median and were mostly too high, most of all in the magnets Fe and FeSn, at 1.7 and 2.6 times the measured."}, "notes": ["BoltzTraP2 interpolated the bands from 278 irreducible k-points. The sums over the Fermi surface are at 300 K, without spin–orbit coupling. The plasma frequency is Drude's, unscreened. All electrons are taken to have one mean free path λ, which isn't calculated. Correlations that make electrons heavier are left out."], "structure": {"cell": {"a": 4.235, "c": 8.348}, "sites": [["Ca", "2a", 0, 0, 0], ["Pd", "2c", 0, 0.5, 0.25], ["Ag", "2b", 0, 0, 0.5], ["Au", "2d", 0, 0.5, 0.75]], "relaxed_in": "r²SCAN", "starting_structure": "a calculated one from the Alexandria database"}, "values": {"plasma_frequency_eV": 5.51, "rms_fermi_velocity_1e5_m_per_s": 9.35, "resistivity_times_mean_free_path_1e-16_ohm_m2": 15.4, "lowest_plasma_frequency_eV": 5.4, "highest_plasma_frequency_eV": 5.74, "resistivity_times_mean_free_path_along_best_axis_1e-16_ohm_m2": 13.4, "resistivity_times_mean_free_path_along_worst_axis_1e-16_ohm_m2": 16.7}, "ground_state": {"method": "r²SCAN", "program": "dft", "energy_above_hull_meV_per_atom": 74, "magnetic_order": "none"}, "notes_on_the_results": {"notes": ["The plasma frequency is 5.40 eV in the ab plane and 5.74 along c, with a root mean square of 5.51. On their own k-mesh, these sums have 0.25 states per eV and atom at the Fermi level.", "The resistivity times λ is 16.7 × 10⁻¹⁶ Ω m² in the ab plane and 13.4 along c, with a harmonic mean of 15.4."]}, "run_times": {"this_property": ["r²SCAN single point with band energies, 3 runs (4 atoms, 600 k-points): from 17 s (bands at 100 k-points) to 28 s (bands at 320 k-points) on 4 vCPUs (AMD EPYC), summing to 70 s.", "BoltzTraP2, band interpolation and Boltzmann transport, 2 runs (4 atoms, 3 bands): 6 s (100 irreducible k-points) and 7 s (278 irreducible k-points) on 4 vCPUs (AMD EPYC).", "Together these used 5.5 vCPU-minutes."]}}